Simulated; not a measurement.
{"formula": "K3Na2SnP3", "space_group": "Cmce", "property": "relaxed structure and formation energy", "method": {"name": "r²SCAN+rVV10", "program": "dft"}, "notes": ["A learned potential took the relaxation's first steps, and DFT finished it. No distortion of lower symmetry was looked for, except any that an order of spins or orbitals brings, so the crystal may be unstable against one.", "The values with spin–orbit coupling rest on a further run, with no atom moved. All the others leave it out.", "The hull is built from a list of measured and predicted phases of these elements, in the same method. Most of those were relaxed by a learned potential and then loosely by DFT, which in a few left the potential's cell as it was.", "A label such as K1 counts that element's sites, in the structure's order.", "Our list of phases has no other structure of this formula, so none was compared.", "The gap in r²SCAN+rVV10 is typically 20 to 30% too narrow, by our tests."], "structure": {"cell": {"a": 19.827, "b": 6.617, "c": 14.904}, "sites": [["K", "8f", 0, 0.2359, 0.1802], ["K", "16g", 0.1673, 0.228, 0.8239], ["Na", "8d", 0.0808, 0, 0], ["Na", "8d", 0.2446, 0, 0], ["Sn", "8d", 0.4114, 0, 0], ["P", "8f", 0, 0.2043, 0.407], ["P", "16g", 0.1583, 0.2205, 0.604]], "relaxed_in": "r²SCAN+rVV10", "before_relaxation": {"source": "a calculated one from the Materials Project", "space_group": "Cmce", "cell": {"a": 20.12, "b": 6.713, "c": 15.151}, "sites": [["K", "8f", 0, 0.2409, 0.18], ["K", "16g", 0.167, 0.2303, 0.8232], ["Na", "8d", 0.0808, 0, 0], ["Na", "8d", 0.2448, 0, 0], ["Sn", "8d", 0.4119, 0, 0], ["P", "8f", 0, 0.2034, 0.4076], ["P", "16g", 0.1577, 0.2192, 0.6036]]}}, "values": {"formation_energy_eV_per_atom": -0.545, "energy_above_hull_meV_per_atom": 0, "cohesive_energy_eV_per_atom": 2.67, "band_gap_eV": 1.46, "gap_is_direct": false, "least_direct_gap_eV": 1.49, "density_g_per_cm3": 2.55, "volume_Å3_per_atom": 27.16, "magnetic_order": "none", "formation_energy_with_spin_orbit_eV_per_atom": -0.544, "band_gap_with_spin_orbit_eV": 1.46, "least_direct_gap_with_spin_orbit_eV": 1.49, "dimensions_of_bonding": 3, "is_polar": false, "nearest_neighbours_Å": {"Sn–P": 2.54, "Na–P": 2.86, "K–P": 3.28}, "neighbours": {"K1": "5 P at 3.35 to 3.75 Å, 2 Na at 3.49 Å and 2 Sn at 3.65 Å [1 more P at 4.09 Å]", "K2": "5 P at 3.28 to 3.62 Å, 3 Na (1 at 3.39, 1 at 3.48 and 1 at 3.63 Å) and 1 Sn at 3.54 Å [1 more P at 4.19 Å]", "Na1": "4 P (2 at 2.86 and 2 at 2.88 Å) [NaP₄ tetrahedron, angles 97 to 118°]", "Na2": "4 P (2 at 2.87 and 2 at 2.96 Å) [NaP₄ tetrahedron, angles 96 to 115°]", "Sn": "4 P (2 at 2.54 and 2 at 2.61 Å) [SnP₄ tetrahedron, angles 96 to 114°]", "P1": "2 Sn at 2.61 Å (84° apart), 2 Na at 2.88 Å and 5 K at 3.36 to 3.75 Å", "P2": "1 Sn at 2.54 Å, 3 Na (1 at 2.86, 1 at 2.87 and 1 at 2.96 Å) and 5 K at 3.28 to 3.62 Å"}, "shortest_distances_of_other_pairs_Å": {"Na–Na": 3.2, "Na–Sn": 3.31, "Sn–Sn": 3.51, "K–K": 3.91}, "lowest_mixture_of_other_formulas": [{"formula": "K5SnP3", "space_group": "P2_1/c", "share_of_atoms": 0.6, "formation_energy_eV_per_atom": -0.513, "structure_is_by_analogy": true}, {"formula": "Na5SnP3", "space_group": "P2_1/c", "share_of_atoms": 0.4, "formation_energy_eV_per_atom": -0.497, "structure_is_from": "the Materials Project"}], "energy_above_that_mixture_meV_per_atom": -39}, "notes_on_the_results": {"notes": ["Through its 4 P, Na1 shares edges with 2 Na and 2 Sn, and corners with 2 Na (Na–P–Na 113°) and 2 Sn. Through its 4 P, Na2 shares edges with 3 Na and 1 Sn, and corners with 2 Na (Na–P–Na 113°) and 2 Sn. Through its 4 P, Sn shares edges with 3 Na and 1 Sn, and corners with 4 Na. That count leaves out K.", "The formation energy is relative to bcc K, bcc Na, grey Sn and black P (measured enthalpies usually start from red P or else from white P, which lies higher).", "The relaxed crystal is itself among the listed phases, one from the Materials Project, and the Materials Project or the COD lists a sample in its space group.", "No moments survive from a start with parallel spins.", "The band gap is indirect, from the zone-boundary point k = (1, 0, 0) to Γ. The least direct gap lies at Γ. Here k is in the reciprocal axes of the conventional cell."], "on_the_method": {"known_error": "On compounds with a large volume per atom in our tests, it missed measured formation enthalpies by 0.06 eV per atom and volumes by 1.7% on average. Its competing phases and elements may have used any of our builds. Put on one zero, their energies agreed within 0.13 meV per atom in nine of ten, but about one magnetic run in fifty ended in another state."}}, "run_times": {"relaxation_and_ground_state": ["The learned potential PET-MAD, first guess at the structure, which DFT may not use (36 atoms): 11 s on 4 vCPUs (AMD EPYC).", "r²SCAN+rVV10 single point, 2 runs (36 atoms): 16 s (12 k-points, spin-polarised) and 24 s (48 k-points) on 16 vCPUs (AMD EPYC).", "r²SCAN+rVV10 single point (36 atoms, 6 k-points): 18 s on 4 vCPUs (AMD EPYC).", "r²SCAN+rVV10 relaxation (36 atoms, 12 k-points, 5 steps): 19 s on 16 vCPUs (AMD EPYC).", "r²SCAN+rVV10 single point with band energies, 2 runs (36 atoms, 12 k-points): 24 s (bands at 23 k-points) and 33 s (bands at 59 k-points) on 16 vCPUs (AMD EPYC).", "r²SCAN+rVV10+SOC single point with band energies (36 atoms, 6 k-points, bands at 9 k-points): 27 s on 16 vCPUs (AMD EPYC).", "Together these used 40 vCPU-minutes."]}}